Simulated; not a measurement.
{"formula": "YPt2In", "space_group": "P6_3/mmc", "property": "surface energy and work function", "of": {"face": "(1 0 -1 2)", "termination": "Pt, with YPt at 0.97 Å beneath it as cut"}, "method": {"name": "r²SCAN on a slab", "program": "dft", "known_error": "In our r²SCAN tests, work functions were 0.2 eV too low on average and up to 0.7 (37 faces of 16 crystals), and five elements' mean surface energies within 21% of measurement; compounds' are untested."}, "notes": ["The surface stress is rough: in our test on one face of a metal, it went from 0.8 to 1.9 N/m with the mesh and the thickness.", "The cut parts a slightly buckled plane of atoms, and a face that ends in the whole plane can have very different values.", "The cut breaks 14.7 Y–Pt (2.99 to 3.07 Å), 11.0 Pt–In (2.75 Å), 11.0 Pt–Pt (3.10 Å) and 11.0 Y–In (3.46 Å) bonds per nm², for the two new faces together.", "The slab is bare and stoichiometric. A learned potential (PET-OMat) chose its cut and starting positions, from which r²SCAN relaxed it. A reconstruction may have been missed, and no other thickness was tried.", "The values leave out spin–orbit coupling."], "structure": {"cell": {"a": 4.548, "c": 9.015}, "sites": [["Y", "2c", "1/3", "2/3", 0.25], ["Pt", "4f", "1/3", "2/3", 0.591], ["In", "2a", 0, 0, 0]], "relaxed_in": "r²SCAN", "starting_structure": "a calculated one from the Materials Project", "slab": {"atoms": 32, "thickness_A": 11.9, "surface_cell": {"a": 4.55, "b": 11.97, "gamma": 90.0}}}, "values": {"surface_energy_J_per_m2": 1.27, "work_function_eV": 3.8, "tensile_surface_stress_averaged_over_directions_N_per_m": 0.6, "outer_atoms_move_out_from_slab_middle_A": {"Pt": -0.36}}, "ground_state": {"method": "r²SCAN", "program": "dft", "energy_above_hull_meV_per_atom": 0, "magnetic_order": "none"}, "run_times": {"this_property": ["The learned potential PET-OMat, first guess at the structure, which DFT may not use (8 atoms): 9 s on 4 vCPUs (AMD EPYC).", "The learned potential PET-OMat, screening and relaxations of candidate slabs, 3 runs (at most 112 atoms): from 29 s (1 face) to 3.5 min (13 faces) on 16 vCPUs (AMD EPYC), summing to 5.0 min.", "r²SCAN relaxation in a fixed cell, 6 runs (cell with vacuum): from 19 s (16 atoms, 64 k-points, 5 steps) to 1.8 min (32 atoms, 32 k-points, 5 steps) on 16 vCPUs (AMD EPYC), summing to 6.2 min.", "r²SCAN single point, 8 runs: from 19 s (16 atoms, 144 k-points, cell with vacuum) to 1.7 min (48 atoms, 36 k-points, cell with vacuum) on 16 vCPUs (AMD EPYC), summing to 7.1 min.", "r²SCAN single point, 3 runs (8 atoms): from 20 s (1,152 k-points) to 89 s (1,320 k-points) on 4 vCPUs (AMD EPYC), summing to 2.7 min.", "Together these used 5.1 vCPU-hours.", "These runs were for 6 cuts of its faces together."]}}